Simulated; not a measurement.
{"formula": "ZrSiO4", "space_group": "I4_1/amd", "property": "core-level shift in X-ray photoemission", "of": {"line": "O 1s", "reference": "IrO₂, in space group 136"}, "method": {"name": "r²SCAN without spin–orbit coupling, with a core electron taken out of one atom in a supercell of 48 atoms, and the valence electrons relaxed (ΔSCF). Our own script subtracts the reference crystal's result", "program": "VASP 6.6.1, with our DFT code and pydefect 0.10.1 for a charged supercell's images", "known_error": "In our tests on 16 lines of oxides with a gap, 11 shifts were 0.4 to 1.5 eV above the measured ones, by 1.1 on average, and the others, which were Ti's and those of the narrow-gap Bi₂O₂Se, were up to 0.8 below them."}, "notes": ["The hole leaves the supercell charged. The screening part includes a correction of +0.66 eV for its periodic images, with the electrons' permittivity of 3.8 to 4.0 that our DFT code gives in r²SCAN.", "Counted from the valence band's top, as the known error's measurements of such crystals are too, a shift tells as much of that top as of the atom's charge. Counted from the Fermi level, as most spectra are, the line would lie higher by up to that top's real distance from the conduction band. The top is r²SCAN's, whose error differs between kinds of state, so a small shift between two crystals with unlike tops may be the functional's.", "A positive shift is a higher binding energy than the reference's. The initial-state part is from the level's depth in the ground state, and the screening part is positive where the hole is screened less well than in the reference. Satellites, vibrations and surfaces are left out.", "The level's depth is from the crystal's own cell, and the screening part from two runs of the supercell with the same settings, with the hole and without. There the hole's atom is a species of its own, and the others may have softer PAW files.", "The reference was calculated at its measured structure.", "The remaining notes are on the crystal's structure and ground state.", "The gap in r²SCAN is typically 20 to 30% too narrow, by our tests."], "values": {"binding_energy_from_the_valence_band_top_eV": 528.53, "binding_energy_shift_eV": -1.47, "initial_state_part_eV": -3.67, "screening_part_eV": 2.2, "counted_from": "the valence band's top", "reference_counted_from": "the Fermi level"}, "structure": {"origin_choice": 2, "cell": {"a": 6.624, "c": 5.989}, "sites": [["Zr", "4a", 0, 0.75, 0.125], ["Si", "4b", 0, 0.25, 0.375], ["O", "16h", 0, 0.066, 0.1959]], "relaxed_in": "r²SCAN", "starting_structure": "a measured one from the Crystallography Open Database"}, "ground_state": {"method": "r²SCAN", "program": "our DFT code", "energy_above_hull_meV_per_atom": 0, "magnetic_order": "none"}, "run_times": {"this_property": ["Our DFT code, r²SCAN DFPT permittivity and Born charges with their ground state (12 atoms, 4×4×4 k-mesh, 4×4×4 k-mesh for the density and further k-points of its own for the field's response): 8 s on 4 vCPUs (AMD EPYC).", "pydefect, image-charge correction: 2 s on 4 vCPUs (Intel Xeon).", "Its runs, timed or not, include those on its reference."]}}